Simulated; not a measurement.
{"formula": "Dy2Sn2O7", "space_group": "Fd-3m", "property": "surface energy and band edges", "of": {"face": "(1 1 1)", "terminations": ["3 O, with DySn3 at 0.53 Å beneath it as cut", "3 O, with O at 0.22 Å beneath it as cut"]}, "method": {"name": "r²SCAN on a slab", "program": "our DFT code"}, "notes": ["The cut breaks 8.6 Dy–O (2.25 to 2.49 Å) and 6.4 Sn–O (2.05 Å) bonds per nm², for the two new faces together.", "The slab's two sides differ, so its energy and stress are their means, and any pair of numbers is in the order of the terminations.", "The slab is bare and stoichiometric. A learned potential (PET-OMat) chose its cut.", "The values leave out spin–orbit coupling.", "The remaining notes are on the crystal's structure and ground state.", "Dy is calculated as trivalent, with its 4f electrons held in the core, so their moment and levels are left out. Its PAW file is pslibrary's, regenerated with an added f projector that was set by agreement with VASP.", "The gap in r²SCAN is usually too narrow, but the 4f levels that are left out, above all Pr's and Tb's, can really lie inside a wide gap, and make the real one narrower still.", "The ground state's values with spin–orbit coupling are our DFT code's without it, plus the changes that VASP finds in r²SCAN, since our DFT code can't add it with our PAW files that hold 4f electrons in the core."], "caution": "Some of these results are doubtful; see the notes after them.", "structure": {"origin_choice": 2, "cell": {"a": 10.385}, "sites": [["Dy", "16c", 0, 0, 0], ["Sn", "16d", 0.5, 0.5, 0.5], ["O", "8a", 0.125, 0.125, 0.125], ["O", "48f", 0.4119, 0.125, 0.125]], "relaxed_in": "r²SCAN", "starting_structure": "a calculated one from the Materials Project", "slab": {"atoms": 66, "thickness_A": 18.0, "surface_cell": {"a": 7.34, "b": 7.34, "gamma": 120.0}}}, "values": {"mean_surface_energy_J_per_m2": null, "ionisation_energy_eV": null, "electron_affinity_eV": null}, "ground_state": {"method": "r²SCAN", "program": "our DFT code", "energy_above_hull_meV_per_atom": 0, "magnetic_order_without_4f_moments": "none"}, "notes_on_the_results": {"notes": ["As cut, the slab has an electric field inside, from a polar cut or from charge that passes between its sides, and it wasn't relaxed. Another termination of this face needn't have one. Such a field tilts a slab's levels, and makes its energy depend on its thickness. So its figures are unreliable, and none is given as a value."], "on_the_method": {"known_error": "None applies, since it gives no value."}}, "run_times": {"this_property": ["The learned potential PET-OMat, first guess at the structure, which DFT may not use (22 atoms): 9 s on 4 vCPUs (Intel Xeon).", "The learned potential PET-OMat, screening and relaxations of candidate slabs, 6 runs: from 80 s (at most 128 atoms, 1 face) to 5.7 min (at most 128 atoms, 7 faces) on 16 vCPUs, summing to 17 min.", "Our DFT code, r²SCAN relaxation in a fixed cell, 2 runs (6 k-points, cell with vacuum): 60 s (66 atoms, 7 steps) and 3.0 min (110 atoms, 8 steps) on 16 vCPUs (Intel Xeon).", "Our DFT code, r²SCAN single point, 6 runs: from 11 s (22 atoms, 99 k-points) to 20 min (132 atoms, 40 k-points, cell with vacuum) on 16 vCPUs, summing to 28 min.", "Our DFT code, r²SCAN single point, 7 runs: from 8 s (22 atoms, 45 k-points) to 5.0 min (22 atoms, 896 k-points) on 4 vCPUs, summing to 15 min.", "Our DFT code, r²SCAN single point, 2 runs: 6 s (44 atoms, 440 k-points) and 32 s (176 atoms, 32 k-points, cell with vacuum) on one H100 GPU.", "Our DFT code, r²SCAN single point with band energies (110 atoms, 6 k-points, bands at 14 k-points, cell with vacuum): 7 s on one H100 GPU.", "Our DFT code, r²SCAN single point with band energies, 2 runs (cell with vacuum): 3.4 min (132 atoms, 12 k-points, bands at 17 k-points) and 14 min (176 atoms, 32 k-points, bands at 14 k-points) on 16 vCPUs (AMD EPYC).", "Our DFT code, HSE06 single point, 2 runs: 18 s (22 atoms, 3×3×3 k-mesh) and 68 min (66 atoms, 4 k-points, cell with vacuum) on 16 vCPUs.", "Our DFT code, HSE06 single point, 2 runs (6 k-points, cell with vacuum): 69 min (88 atoms) and 3.7 h (110 atoms) on 32 vCPUs (Intel Xeon).", "Our DFT code, r²SCAN single point with band energies (22 atoms, 3×3×3 k-mesh, bands at 1 k-point): 5 s on 4 vCPUs (AMD EPYC).", "Our DFT code, r²SCAN single point, 4 runs: from 23 s (22 atoms, 72 k-points) to 71 s (22 atoms, 132 k-points) on 4 vCPUs (Intel Xeon), summing to 3.4 min.", "Our DFT code, r²SCAN single point, 15 runs: from 36 s (88 atoms, 6 k-points, cell with vacuum) to 26 min (132 atoms, 40 k-points, cell with vacuum) on 16 vCPUs, summing to 94 min.", "Our DFT code, r²SCAN single point (176 atoms, 32 k-points, cell with vacuum): 24 s on one H100 GPU.", "Our DFT code, r²SCAN relaxation in a fixed cell, 5 runs (cell with vacuum): from 2.4 min (110 atoms, 3 k-points, 12 steps) to 12 min (176 atoms, 15 k-points, 8 steps) on 16 vCPUs, summing to 28 min.", "Together these used 223 vCPU-hours and 69 s of an H100.", "These runs were for 8 cuts of its faces together."]}}